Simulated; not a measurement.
{"material": "amorphous Hf₄₇Ti₂₉Lu₂₄ oxide", "nominal_atomic_percent": {"Hf": 16.32, "Lu": 8.33, "O": 65.28, "Ti": 10.07}, "how_its_cells_were_made": "The learned potential PET-MAD-S 1.6 cooled 6 melts of about 98 atoms (starting temperature 4400 to 4500 K) at 97 to 98 K/ps, with its pressure corrected to DFT's, to 45% of their starting temperature, and then to 300 K in a few ps. VASP, in r²SCAN+rVV10 without spin, then relaxed each glass's atoms and volume at 0 K. Springs kept the hot anions from pairing. So fast a quench leaves more disorder than a real glass has, and the composition may really crystallise or unmix.", "cell": "Number 1 of 5. One cell's values scatter about the glass's.", "atoms_in_the_cell": {"Hf": 16, "Lu": 8, "O": 64, "Ti": 10}, "structure": {"method": "A learned potential's quench, last relaxed in r²SCAN+rVV10 by our DFT code.", "cubic_cell_side_angstrom": 10.634, "positions_angstrom": {"Hf": [[5.19, 4.36, 8.97], [3.03, 3.57, 6.39], [10.25, 3.51, 5.66], [8.2, 8.76, 2.37], [0.28, 9.82, 10.38], [3.13, 9.07, 2.62], [6.59, 9.97, 8.23], [8.25, 0.62, 5.46], [7.91, 4.28, 0.47], [4.76, 3.33, 1.51], [4.97, 5.86, 4.17], [6.12, 0.09, 1.01], [1.86, 8.78, 6.03], [2.67, 6.25, 0.59], [10.23, 6.65, 0.02], [8.77, 2.25, 8.58]], "Lu": [[2.01, 3.91, 3.22], [3.28, 8.99, 9.73], [9.18, 1.78, 2.07], [5.97, 7.06, 10.52], [0.81, 0.93, 7.76], [8.21, 5.69, 8.06], [5.63, 9.05, 4.48], [1.42, 6.15, 7.92]], "O": [[8.46, 6.94, 6.3], [0.13, 2.91, 8.87], [4.85, 10.08, 2.66], [6.65, 8.58, 1.16], [3.25, 2.29, 2.34], [1.97, 2.11, 10.55], [2.62, 2.19, 7.84], [8.08, 6.26, 10.4], [9.9, 4.8, 0.69], [2.93, 7.9, 7.57], [3.52, 9.74, 5.04], [4.15, 7.51, 3.47], [6.25, 10.29, 6.14], [6.63, 5.12, 5.19], [4.78, 0.63, 8.01], [3.81, 7.91, 0.93], [5.15, 3.24, 7.28], [9.79, 1.71, 6.64], [8.0, 3.67, 2.36], [4.04, 1.86, 5.44], [8.85, 4.61, 4.59], [2.09, 10.62, 9.17], [1.62, 2.59, 4.97], [9.01, 3.96, 7.22], [10.06, 6.6, 8.63], [5.89, 4.87, 0.44], [1.17, 4.37, 6.78], [0.56, 7.23, 6.08], [3.38, 4.94, 1.87], [9.68, 8.47, 0.77], [5.64, 4.18, 3.17], [9.4, 9.66, 5.92], [9.87, 0.45, 9.19], [2.09, 9.88, 0.94], [1.4, 0.1, 5.89], [9.38, 7.27, 3.48], [4.33, 0.16, 10.53], [5.26, 8.46, 8.83], [9.14, 2.03, 4.23], [7.66, 9.81, 4.02], [0.6, 5.11, 4.24], [1.04, 6.59, 1.9], [8.15, 8.7, 8.24], [0.62, 2.79, 1.91], [1.38, 5.09, 10.05], [1.63, 8.29, 3.99], [8.08, 0.01, 1.73], [6.97, 0.28, 9.85], [6.21, 2.01, 1.44], [7.43, 1.23, 7.42], [7.27, 3.76, 9.15], [0.55, 9.16, 7.78], [6.7, 2.11, 5.03], [4.32, 2.95, 10.1], [2.03, 0.22, 3.18], [6.14, 6.1, 8.34], [4.04, 6.12, 9.74], [5.11, 7.24, 5.9], [0.03, 0.48, 1.22], [3.66, 5.27, 7.5], [3.44, 4.75, 4.76], [6.82, 7.23, 3.63], [1.38, 7.74, 10.08], [9.04, 2.61, 0.03]], "Ti": [[0.51, 6.82, 3.7], [7.26, 3.6, 4.09], [9.61, 8.41, 7.14], [1.77, 1.2, 1.54], [8.08, 6.33, 4.69], [2.63, 0.8, 4.77], [0.47, 3.41, 10.52], [4.6, 6.96, 7.56], [3.49, 1.37, 9.33], [5.51, 1.58, 6.54]]}}, "density": {"method": "The volume that VASP's r²SCAN+rVV10 gave after the learned potential's quench.", "known_error": "It was 4% from the measured density (root mean square) in 45 oxide glasses and dense films.", "g_per_cm3": 7.95}, "thermal_conductivity": {"method": "Calculated by the harmonic theory of Allen and Feldman, in r²SCAN+rVV10 without spin, by our plane-wave PAW DFT code. That relaxed the cell's atoms again at its volume, to 0.003 eV/Å, and found its force constants by perturbation theory, at 500 eV and Γ. They were interpolated to 4×4×4 wavevectors, with the long-ranged forces of the Born charges. A mode's diffusivity sums its couplings to the others by the heat flux, and we gave that sum's delta function a Gaussian's standard deviation of 1.1 meV, which is four spacings of the lower half of the modes. The modes have Bose–Einstein statistics, and the structure is frozen at every temperature. Anharmonicity, the long free paths of sound waves, any electrons' heat and a film's interfaces are left out.", "known_error": "It usually reads low, and it failed its check on films. For about 55 bulk oxide glasses at room temperature, it gave a median 0.8 of the measured value, and 0.65 to 1.1 for eight in ten. About a quarter of those were measured as diffusivities, which we multiplied by our own heat capacities. For 19 oxide and nitride films the median was 0.8 too, but that range was 0.5 to 1.6, and it predicted the changes between one laboratory's films no better than assuming none. In–Zn and In–Ga–Zn oxides read 0.45 to 0.75, and no oxide of Hf or Zr could be checked. Other temperatures are nearly unchecked, and the cold values can be much lower still, as Si₃N₄'s was at 100 K.", "at_300_k_w_per_m_k": 0.846, "along_x_y_and_z_at_300_k_w_per_m_k": [0.84, 0.871, 0.827], "by_temperature_w_per_m_k": {"100 K": 0.404, "150 K": 0.566, "200 K": 0.69, "250 K": 0.781, "300 K": 0.846, "400 K": 0.928, "500 K": 0.975, "600 K": 1.0}}, "dielectric_response": {"method": "Perturbation theory in r²SCAN+rVV10 by our DFT code, on a shifted 2×2×2 mesh, with the ions' part from the harmonic modes at Γ. One soft mode can dominate that part in a cell.", "known_error": "These weren't themselves checked against measurements. In 356 oxide cells both constants were a median 2% above those of a method in VASP, whose static constant erred by about 25% against measured oxides. That one was 1.6 to 1.8 times too high for five of nine films with much La or Zr, and only 0.4 to 0.6 of the four highest measured constants, those of Nb₂O₅, SrTa₂O₆, LaLuO₃ and a bismuth borate.", "electronic_dielectric_constant": 4.6, "static_dielectric_constant": 21.6, "mean_born_charges_e": {"Hf": 5.1, "Lu": 3.84, "O": -2.51, "Ti": 4.87}}, "notes_on_the_results": {"remarks": ["One melt gave no relaxation. The relaxation stalled."]}, "run_times": ["r²SCAN+rVV10 relaxation, perturbation theory with a field and Allen–Feldman sums in our DFT code (98 atoms): 683 s on 16 vCPUs (AMD EPYC)."]}